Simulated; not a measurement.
{"formula": "Hg3MnTe4", "space_group": "P-43m", "property": "refractive index and optical absorption", "method": {"name": "r²SCAN+rVV10 by independent particles, moved to HSE06's gap, without excitons, local fields, phonons or spin–orbit coupling", "program": "dft", "known_error": "In our test on PbTe, whose gap spin–orbit coupling nearly closes, this method falsely made it a solar cell of 28% efficiency."}, "notes": ["Spin–orbit coupling, which is left out, may change the gap and this spectrum.", "HSE06 can hold up moments and open a false gap in a compound that is really a metal, as many with one d electron or a mixed valence are.", "The onsets share the error of HSE06's gap. In our tests on eight chalcogenides of divalent manganese, HSE06 missed the measured gap by 0.3 eV on average, and was about 1 eV too narrow in the one oxide.", "The remaining notes are on the crystal's structure and ground state.", "The ground state's band edges weren't searched for again with spin–orbit coupling, so its gap with that may be too wide. The ground state's two gaps alone don't show whether spin–orbit coupling has inverted the bands.", "Without a U, the gap in r²SCAN+rVV10 of a compound with moments on an open d shell can be several times too narrow.", "With spin–orbit coupling a gap in r²SCAN+rVV10 is usually too narrow, unless the bands are inverted, so it needn't be nearer the real one than the gap without.", "r²SCAN+rVV10 can choose the wrong magnetic order, or give one to a crystal that really has none."], "caution": "Some of these results are doubtful; see the notes after them.", "structure": {"cell": {"a": 6.463}, "sites": [["Hg", "3c", 0, 0.5, 0.5], ["Mn", "1a", 0, 0, 0], ["Te", "4e", 0.2432, 0.2432, 0.2432]], "relaxed_in": "r²SCAN+rVV10", "starting_structure": "a calculated one, made by putting other elements into a structure from the Materials Project or the Crystallography Open Database and relaxing it with the learned potential PET-OMat"}, "values": {"refractive_index_at_long_wavelengths": 3.21, "electronic_permittivity": 10.3, "refractive_index_at_589_nm": 3.82, "abbe_number": null, "onset_of_direct_absorption_at_1_per_μm_eV": 0.84, "onset_above_band_gap_eV": 0.04, "onset_of_direct_absorption_at_10_per_μm_eV": 1.95, "direct_absorption_at_589_nm_per_μm": 15, "efficiency_of_an_ideal_solar_cell_0.5_μm_thick_by_direct_absorption_percent": 24.9}, "ground_state": {"method": "r²SCAN+rVV10", "program": "dft", "energy_above_hull_meV_per_atom": 13, "magnetic_order": "antiferromagnetic"}, "notes_on_the_results": {"notes": ["Spin–orbit coupling takes much of r²SCAN+rVV10's gap, so this spectrum, which lacks it, may be far from the real one.", "Every transition is moved up by 0.45 eV, which makes the least direct gap 0.80 eV, as in HSE06. That is also its band gap.", "The transition across r²SCAN+rVV10's least direct gap is allowed: its Kane energy 2|p|²/m is 5.35 eV, as a mean over polarisations. That is summed over the 2 transitions within about 0.03 eV of the lowest. Another strong transition lies only 0.12 eV higher, and isn't counted.", "Some polarisation reaches 1 per μm at 0.82 eV, and at 0.94 eV all of them do, a spread of 0.12 eV.", "Up to 8 eV, the mean ε₂, smoothed by 0.1 eV, has peaks of 11 at 2.6 eV and 8.1 at 6.6 eV.", "Light of 589 nm lies above the direct gap, so the index there is the real part of a complex one, which we haven't tested and which can change fast with the wavelength. The mean index rises by 0.2323 from 656 to 486 nm, for an Abbe number of 12.1, which doesn't count, since the crystal absorbs at or near those wavelengths.", "Sunlight (AM1.5G) offers 54.5 mA/cm² above the band gap of 0.80 eV, of which a film 500 nm thick on a mirror, with no reflection at its front, absorbs 52.4. With only the radiative loss of a perfect absorber with that gap, a film's efficiency would be 24.9%. That is as uncertain as the absorption near the edge.", "The shift exceeds the gap that it corrects, so the strength of the absorption near the edge is uncertain. Where that absorption is strong, the index is uncertain too, even at long wavelengths. In a magnet one shift for all transitions is crude, and those within an ion's own shell, which colour many such crystals, are missing. Its magnetic order, with its orbitals, has less symmetry than the given structure, and so adds to any difference between polarisations. Domains, or warmth, would average that part out. If p, d or f levels of Hg and Te form a band edge, spin–orbit coupling mixes them, which can shrink the spread between polarisations.", "The order of its spins splits polarisations that the given structure makes alike, so the spread of the onsets is unsure, and the birefringence may owe something to that order."]}, "run_times": {"this_property": ["HSE06 single point with band energies (16 atoms, 16 k-points, bands at 2 k-points, spin-polarised): 63 s on 16 vCPUs (AMD EPYC).", "HSE06 single point with band energies (16 atoms, 16 k-points, bands at 2 k-points, spin-polarised): 80 s on 32 vCPUs (Intel Xeon).", "PBEsol+U single point, 2 runs (16 atoms, 8 k-points, spin-polarised): 7 s each on 4 vCPUs (AMD EPYC).", "PBEsol+U search for the lowest filling of the orbitals (16 atoms, 8 k-points, spin-polarised, light settings): 22 s on 4 vCPUs (AMD EPYC).", "r²SCAN+rVV10 single point with independent-particle optics (16 atoms, 216 k-points, 242 bands, k·p interpolation between the k-points, spin-polarised): 3.4 min on 16 vCPUs (Intel Xeon).", "r²SCAN+rVV10 single point with independent-particle optics (16 atoms, 216 k-points, 1 k-point for the optics, 32 empty bands, spin-polarised): 96 s on 16 vCPUs (Intel Xeon).", "Together these used 2.4 vCPU-hours."]}}